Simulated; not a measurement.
{"formula": "CsNS2O4F2", "space_group": "P2_1/c", "property": "surface energy and band edges", "of": {"face": "(1 0 -1)", "termination": "O, with N at 0.51 Å beneath it as cut"}, "method": {"name": "r²SCAN on a slab, with HSE06 for the band edges that are marked so", "program": "dft", "known_error": "In our tests on ten faces, ionisation energies were on average 0.4 eV off in HSE06 and 0.8 in r²SCAN, and up to 1.1 and 1.7 too low (MgO), and seven faces' affinities 0.3 and 0.4 eV off on average, and up to 0.9 and 1.2; the surface energy is untested."}, "notes": ["The band edges are the crystal's own, and leave out the face's states in the gap.", "The cut isn't flat, but goes round some atoms.", "The cut breaks 6.7 Cs–O (3.11 to 3.25 Å) and 2.2 Cs–N (3.26 Å) bonds per nm², for the two new faces together.", "The slab is bare and stoichiometric. A learned potential (PET-OMat) chose its cut and starting positions, from which r²SCAN relaxed it, with its middle held. A reconstruction may have been missed.", "The remaining notes are on the crystal's structure and ground state.", "The gap in r²SCAN is typically 20 to 30% too narrow, by our tests."], "caution": "Some of these results are doubtful; see the notes after them.", "structure": {"cell": {"a": 7.913, "b": 8.479, "c": 12.163, "beta": 120.49}, "sites": [["Cs", "4e", 0.2328, 0.2422, 0.0901], ["N", "4e", 0.3888, 0.7092, 0.4466], ["S", "4e", 0.2152, 0.6044, 0.3447], ["S", "4e", 0.3595, 0.6827, 0.041], ["O", "4e", 0.0943, 0.535, 0.3882], ["O", "4e", 0.1773, 0.5986, 0.9849], ["O", "4e", 0.2885, 0.5091, 0.2815], ["O", "4e", 0.4619, 0.1011, 0.3778], ["F", "4e", 0.0734, 0.7275, 0.24], ["F", "4e", 0.3409, 0.693, 0.6335]], "relaxed_in": "r²SCAN", "starting_structure": "a calculated one from the Materials Project", "slab": {"atoms": 120, "thickness_A": 23.4, "surface_cell": {"a": 8.48, "b": 10.63, "gamma": 90.0}}}, "values": {"surface_energy_J_per_m2": 0.12, "ionisation_energy_eV": 8.01, "electron_affinity_eV": 1.44, "ionisation_energy_hse06_eV": 8.82, "electron_affinity_hse06_eV": 1.18, "gap_at_face_eV": 6.42, "filled_surface_states_above_valence_top_eV": 0.14, "tensile_surface_stress_averaged_over_directions_N_per_m": 0.1, "outer_atoms_move_out_from_slab_middle_A": {"O": -0.23}}, "ground_state": {"method": "r²SCAN", "program": "dft", "energy_above_hull_meV_per_atom": 105, "magnetic_order": "none"}, "notes_on_the_results": {"notes": ["The face is weakly bound and r²SCAN lacks long-range dispersion forces, so its surface energy may be too low.", "The gap is wider than any in our tests, so the band edges may be off by more than in those."]}, "run_times": {"this_property": ["The learned potential PET-OMat, first guess at the structure, which DFT may not use (40 atoms): 9 s on 4 vCPUs (AMD EPYC).", "The learned potential PET-OMat, screening and relaxations of candidate slabs, 4 runs: from 4.0 min (at most 128 atoms, 1 face) to 18 min (at most 128 atoms, 12 faces) on 16 vCPUs (AMD EPYC), summing to 38 min.", "r²SCAN relaxation in a fixed cell, 6 runs (cell with vacuum): from 54 s (120 atoms, 4 k-points, 7 steps) to 3.7 min (120 atoms, 6 k-points, 8 steps) on 16 vCPUs (Intel Xeon), summing to 12 min.", "r²SCAN single point, 12 runs: from 12 s (40 atoms, 18 k-points) to 78 s (120 atoms, 9 k-points, cell with vacuum) on 16 vCPUs, summing to 7.9 min.", "r²SCAN single point with band energies, 3 runs (120 atoms, cell with vacuum): from 1.7 min (6 k-points, bands at 17 k-points) to 4.6 min (9 k-points, bands at 16 k-points) on 16 vCPUs, summing to 8.2 min.", "r²SCAN single point with band energies (40 atoms, 12 k-points, bands at 1 k-point): 30 s on 4 vCPUs (Intel Xeon).", "HSE06 single point with band energies (40 atoms, 12 k-points, bands at 1 k-point): 25 s on 32 vCPUs (Intel Xeon).", "HSE06 single point, 3 runs (80 atoms, 4 k-points, cell with vacuum): 1.7 to 2.7 min each on 16 vCPUs (Intel Xeon), summing to 6.5 min.", "Together these used 20 vCPU-hours.", "These runs were for 3 cuts of its faces together."]}}